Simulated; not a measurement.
{"material": "amorphous SiO₂/largely crystalline HfO₂ with an oxide layer of 50% Ca and 50% Pb", "family": "dipole layers between amorphous silica and largely crystalline hafnia", "design": {"dopant": "Ca", "codopant": "Pb", "share": 50}, "added_cations_1e14_per_cm2": {"Ca": 3.63, "Pb": 3.63}, "method": "Learned potentials made this structure. NEP89 quenched the two films, and PET-MAD relaxed them, and then, with every mass set to 25 u, melted the middle of the stack at 5000 K, held it at 3200 K for 4.5 ps, cooled it to 1400 K in 9 ps and then to 100 K, and relaxed it. r²SCAN at 500 eV (PAW, Γ point, dipole correction) then relaxed it for up to 12 steps, towards 0.12 eV/Å. Atoms tagged 0 stayed where the potentials put them, and those tagged 2 moved as one body. The undoped stacks' and crystalline oxides' values were calculated beforehand in the DFT code, with the same PAW files. A threshold shift is the vacuum step of a blank, which is the same stack with a layer of HfO₂, less this stack's.", "check_against_measurements": "This method missed its check: for six elements, differences between mean shifts were 0.32 V off, where 0.25 was allowed and predicting no change gives 0.44. That supports a large change's direction, and not its size. The other quantities are unchecked. No measured shift was compared for Ca. No measured shift was compared for Pb.", "limits": "There is no silicon channel, gate metal or fixed charge, and the layer was put at the interface by hand. The potentials have no explicit long-range electrostatics. PET-MAD's energies favour large dipoles more than r²SCAN's do, so it probably exaggerates differences between layers. The slab's free faces can set its gap. The melt's height is fixed by an assumed volume for each oxide, which the added thickness mostly repeats.", "note": "This is one small glass. Its step scatters from glass to glass by 0.6 to 1.2 V, depending on the layer, so only the mean of many is a prediction. A state's shares are as the DFT code divides it among the atoms, and another division would give other shares.", "zero_of_the_shifts": "The blank only adds HfO₂ to HfO₂, which should shift nothing, yet its vacuum step lies 0.26 ± 0.05 V from that of the stack with no layer, for an unknown cause. So the zero of these shifts is unsure by about that much, and those from the blank were mostly more negative than the measured ones.", "threshold_shift_of_all_cells_V": {"mean": -0.841, "standard_error": 0.073, "cells": 128, "mean_from_the_stack_with_no_layer": -0.576}, "r2SCAN": {"vacuum_step_hafnia_less_silica_eV": -1.16, "slab_gap_eV": 3.601, "highest_filled_state_shares": {"Si": 0.01, "O": 0.72, "Hf": 0.02, "Ca": 0.02, "Pb": 0.24}, "lowest_empty_state_shares": {"Si": 0.01, "O": 0.42, "Hf": 0.05, "Ca": 0.05, "Pb": 0.47}, "threshold_shift_V": -0.232, "largest_force_left_eV_per_angstrom": 0.313, "dopants": {"Ca": {"effective_coordination_number": 4.56, "oxygen_bond_angstrom": 2.35, "share_of_its_oxygens_on_Si": 0.53, "share_of_its_oxygens_on_Hf": 0.41}, "Pb": {"effective_coordination_number": 2.95, "oxygen_bond_angstrom": 2.286, "share_of_its_oxygens_on_Si": 0.27, "share_of_its_oxygens_on_Hf": 0.64}}, "Si_O_Si_bridges": 46, "oxygens_on_one_Si": 5, "O_O_bonds": 0}, "structure_from_the_learned_potentials": {"cell_angstrom": [10.5, 10.5, 29.0], "elements": "Si O O O O O O O O O Si Si O Si O O O O O Si O O Si Si Si O O Si O O O O O Si Si Si Si O O O Si O Si O O Si O Si O O O O O O O Si Si O O Si O Si Si O O Si O O O O O Si Hf Hf O Hf Hf O O O Hf O Hf O O O O O O O O O O O Hf Hf O O O O O O O O O O O Hf O O O Hf O Hf Hf O Hf O O Hf O Hf Hf O O Hf O O Hf O O Hf Hf O Hf O O O Hf O Hf O O Hf Ca O O O Ca O O O Pb Ca O Pb Ca O Pb Pb", "tags": "0100100000001111101000011001101000111101010101101010101100100110000111101112121222122222222111221122211212211212121112121222111221112121111212211111111111111111", "positions_angstrom": [[1.001, 0.464, 6.203], [0.579, 9.544, 10.201], [0.733, 9.462, 5.577], [10.414, 1.648, 5.862], [2.642, 9.34, 11.909], [9.079, 9.995, 8.541], [3.467, 5.588, 7.416], [7.79, 6.24, 5.215], [2.524, 7.428, 5.59], [0.857, 7.606, 7.528], [3.625, 1.691, 6.667], [9.263, 5.832, 5.798], [9.411, 2.128, 12.189], [4.136, 9.925, 11.762], [7.048, 1.018, 12.254], [7.333, 3.752, 12.172], [6.979, 6.671, 11.687], [1.061, 4.887, 7.765], [1.281, 1.086, 11.845], [0.24, 6.236, 8.158], [2.949, 3.075, 7.154], [9.174, 3.035, 7.895], [0.988, 7.881, 5.926], [7.314, 5.065, 11.147], [4.47, 3.67, 10.455], [4.939, 6.402, 5.267], [7.831, 2.153, 5.837], [0.194, 2.143, 11.207], [0.205, 6.227, 9.827], [4.55, 7.909, 7.347], [5.002, 2.295, 9.754], [6.599, 3.22, 7.895], [0.977, 0.293, 7.809], [2.572, 4.368, 8.028], [7.846, 2.277, 11.699], [0.012, 0.072, 9.062], [0.137, 5.224, 11.274], [7.48, 8.911, 10.415], [10.41, 6.859, 5.206], [5.265, 8.731, 12.032], [3.802, 6.824, 6.382], [7.845, 2.283, 10.066], [9.294, 2.764, 6.271], [7.924, 4.816, 9.609], [5.089, 1.95, 5.999], [6.232, 7.923, 10.979], [3.168, 4.163, 9.548], [7.906, 3.385, 8.872], [0.577, 3.684, 10.92], [3.947, 0.714, 7.9], [1.003, 5.773, 12.49], [9.305, 6.053, 7.422], [10.374, 1.499, 9.766], [6.349, 5.993, 7.377], [3.936, 3.192, 11.932], [4.014, 2.306, 13.285], [7.565, 9.588, 8.871], [6.233, 4.165, 5.44], [0.071, 9.253, 12.706], [6.339, 5.727, 5.771], [6.504, 0.295, 8.645], [5.012, 0.823, 9.119], [1.125, 9.928, 11.743], [2.498, 0.951, 5.755], [7.126, 8.416, 7.852], [6.422, 2.822, 6.308], [9.533, 4.225, 5.546], [9.065, 5.497, 11.664], [5.502, 7.392, 9.652], [5.636, 4.761, 10.645], [4.435, 10.329, 10.248], [5.906, 7.376, 8.082], [1.808, 2.968, 19.717], [8.801, 2.752, 19.633], [8.794, 4.047, 18.091], [8.788, 7.013, 23.366], [5.272, 7.971, 19.647], [1.784, 8.267, 21.781], [3.58, 9.405, 20.128], [1.787, 0.292, 21.976], [3.537, 9.679, 22.265], [5.286, 8.267, 21.783], [7.03, 5.413, 18.328], [0.04, 5.863, 23.789], [3.536, 3.056, 23.736], [8.787, 5.54, 21.98], [0.037, 8.303, 23.738], [5.285, 3.016, 21.78], [7.033, 3.055, 23.736], [7.036, 8.305, 23.741], [3.538, 0.616, 23.79], [3.228, 0.887, 16.561], [3.396, 1.682, 19.536], [8.682, 9.292, 18.07], [3.537, 4.428, 22.265], [0.037, 9.678, 22.268], [10.491, 5.147, 16.144], [7.015, 1.626, 20.047], [0.037, 3.054, 23.734], [7.036, 0.616, 23.794], [1.787, 3.018, 21.78], [7.053, 9.394, 20.16], [0.021, 4.173, 20.069], [3.538, 5.865, 23.792], [3.525, 6.912, 19.743], [8.786, 8.267, 21.783], [5.289, 0.292, 21.976], [10.36, 0.093, 18.22], [2.715, 2.672, 14.209], [5.286, 5.542, 21.977], [0.061, 6.879, 19.812], [7.036, 9.678, 22.27], [1.753, 6.694, 17.983], [1.788, 7.012, 23.363], [5.283, 2.802, 19.65], [5.323, 6.643, 17.957], [7.006, 0.188, 18.619], [8.786, 0.291, 21.981], [5.335, 9.379, 18.16], [5.287, 1.763, 23.363], [8.801, 6.616, 18.029], [8.787, 1.763, 23.365], [5.286, 7.013, 23.366], [7.035, 5.866, 23.79], [5.225, 4.087, 18.11], [3.676, 0.098, 18.311], [7.046, 4.135, 20.038], [0.037, 0.615, 23.79], [1.788, 1.764, 23.363], [3.559, 4.189, 20.113], [0.122, 0.496, 16.353], [1.776, 8.072, 19.615], [7.035, 4.429, 22.265], [0.248, 1.682, 19.437], [0.038, 4.428, 22.264], [8.615, 1.326, 18.139], [7.032, 6.871, 19.839], [3.582, 5.282, 16.117], [8.819, 7.951, 19.674], [1.79, 5.542, 21.973], [0.101, 5.444, 18.212], [3.533, 8.306, 23.735], [8.786, 3.017, 21.781], [3.491, 5.496, 18.167], [4.273, 2.925, 16.247], [1.795, 9.614, 18.233], [1.847, 4.09, 18.083], [6.899, 8.394, 15.304], [9.449, 7.814, 11.477], [7.148, 5.287, 16.266], [5.451, 1.414, 18.05], [4.242, 0.642, 12.868], [8.854, 7.992, 15.94], [1.743, 4.927, 14.584], [10.451, 9.4, 20.085], [6.513, 0.478, 14.266], [5.539, 6.669, 15.661], [5.292, 2.478, 14.281], [1.775, 0.381, 14.97], [8.736, 3.839, 15.755]]}, "structure_after_r2SCAN": {"cell_angstrom": [10.5, 10.5, 29.0], "elements": "Si O O O O O O O O O Si Si O Si O O O O O Si O O Si Si Si O O Si O O O O O Si Si Si Si O O O Si O Si O O Si O Si O O O O O O O Si Si O O Si O Si Si O O Si O O O O O Si Hf Hf O Hf Hf O O O Hf O Hf O O O O O O O O O O O Hf Hf O O O O O O O O O O O Hf O O O Hf O Hf Hf O Hf O O Hf O Hf Hf O O Hf O O Hf O O Hf Hf O Hf O O O Hf O Hf O O Hf Ca O O O Ca O O O Pb Ca O Pb Ca O Pb Pb", "tags": "0100100000001111101000011001101000111101010101101010101100100110000111101112121222122222222111221122211212211212121112121222111221112121111212211111111111111111", "positions_angstrom": [[1.001, 0.464, 6.203], [0.563, 9.556, 10.195], [0.733, 9.462, 5.577], [10.414, 1.648, 5.862], [2.623, 9.309, 11.854], [9.079, 9.995, 8.541], [3.467, 5.588, 7.416], [7.79, 6.24, 5.215], [2.524, 7.428, 5.59], [0.857, 7.606, 7.528], [3.625, 1.691, 6.667], [9.263, 5.832, 5.798], [9.395, 2.186, 12.177], [4.116, 9.916, 11.711], [7.049, 1.058, 12.335], [7.293, 3.786, 12.158], [6.958, 6.673, 11.679], [1.061, 4.887, 7.765], [1.257, 1.098, 11.823], [0.24, 6.236, 8.158], [2.949, 3.075, 7.154], [9.174, 3.035, 7.895], [0.988, 7.881, 5.926], [7.316, 5.082, 11.109], [4.51, 3.694, 10.377], [4.939, 6.402, 5.267], [7.831, 2.153, 5.837], [0.175, 2.167, 11.195], [0.15, 6.246, 9.796], [4.55, 7.909, 7.347], [4.996, 2.277, 9.732], [6.599, 3.22, 7.895], [0.977, 0.293, 7.809], [2.572, 4.368, 8.028], [7.817, 2.304, 11.708], [0.004, 0.084, 9.058], [0.094, 5.255, 11.202], [7.47, 8.922, 10.417], [10.41, 6.859, 5.206], [5.207, 8.693, 12.019], [3.802, 6.824, 6.382], [7.82, 2.294, 10.075], [9.294, 2.764, 6.271], [7.973, 4.821, 9.589], [5.089, 1.95, 5.999], [6.218, 7.935, 10.976], [3.171, 4.176, 9.531], [7.906, 3.385, 8.872], [0.566, 3.714, 10.913], [3.947, 0.714, 7.9], [0.95, 5.965, 12.328], [9.305, 6.053, 7.422], [10.357, 1.514, 9.757], [6.349, 5.993, 7.377], [4.016, 3.306, 11.86], [4.01, 2.317, 13.131], [7.565, 9.588, 8.871], [6.233, 4.165, 5.44], [0.071, 9.282, 12.704], [6.339, 5.727, 5.771], [6.504, 0.295, 8.645], [5.013, 0.805, 9.109], [1.125, 9.938, 11.728], [2.498, 0.951, 5.755], [7.126, 8.416, 7.852], [6.422, 2.822, 6.308], [9.533, 4.225, 5.546], [9.036, 5.492, 11.659], [5.509, 7.39, 9.646], [5.685, 4.778, 10.519], [4.46, 10.252, 10.188], [5.906, 7.376, 8.082], [1.69, 3.491, 19.124], [8.662, 3.331, 19.044], [8.578, 4.625, 17.508], [8.646, 7.592, 22.777], [5.125, 8.566, 19.055], [1.642, 8.847, 21.193], [3.406, 9.968, 19.573], [1.645, 0.872, 21.387], [3.395, 10.259, 21.676], [5.144, 8.847, 21.195], [6.888, 6.028, 17.77], [-0.102, 6.443, 23.2], [3.394, 3.636, 23.148], [8.645, 6.12, 21.391], [-0.105, 8.882, 23.149], [5.143, 3.596, 21.191], [6.891, 3.635, 23.147], [6.894, 8.885, 23.152], [3.396, 1.196, 23.201], [2.682, 1.806, 16.485], [3.323, 2.249, 19.214], [8.519, 9.861, 17.473], [3.395, 5.007, 21.676], [-0.105, 10.257, 21.679], [10.34, 5.664, 15.646], [6.884, 2.21, 19.463], [-0.105, 3.634, 23.146], [6.894, 1.195, 23.206], [1.645, 3.597, 21.191], [6.905, 9.982, 19.565], [-0.109, 4.731, 19.47], [3.396, 6.445, 23.204], [3.389, 7.501, 19.177], [8.644, 8.847, 21.195], [5.147, 0.871, 21.387], [10.195, 0.66, 17.595], [2.661, 2.788, 13.937], [5.144, 6.121, 21.388], [-0.077, 7.45, 19.267], [6.894, 10.258, 21.681], [1.615, 7.238, 17.428], [1.646, 7.592, 22.775], [5.178, 3.401, 19.101], [5.169, 7.252, 17.375], [6.859, 0.771, 18.031], [8.644, 0.871, 21.392], [5.151, 9.985, 17.581], [5.145, 2.342, 22.775], [8.698, 7.189, 17.501], [8.645, 2.343, 22.776], [5.144, 7.592, 22.777], [6.893, 6.446, 23.201], [5.168, 4.692, 17.547], [3.504, 0.728, 17.906], [6.92, 4.735, 19.483], [-0.105, 1.195, 23.202], [1.646, 2.344, 22.774], [3.434, 4.793, 19.502], [-0.154, 1.04, 15.712], [1.619, 8.63, 19.036], [6.893, 5.008, 21.676], [0.122, 2.257, 18.806], [-0.104, 5.008, 21.676], [8.472, 1.907, 17.574], [6.882, 7.462, 19.251], [3.502, 5.808, 15.596], [8.688, 8.559, 19.096], [1.648, 6.122, 21.385], [-0.021, 5.995, 17.688], [3.391, 8.886, 23.146], [8.644, 3.596, 21.193], [3.366, 6.064, 17.645], [4.134, 3.422, 15.848], [1.633, 10.137, 17.642], [1.734, 4.644, 17.509], [6.674, 9.075, 14.708], [9.511, 7.83, 11.474], [7.098, 6.15, 15.641], [5.258, 2.004, 17.522], [4.118, 0.715, 12.668], [8.591, 8.206, 15.329], [1.68, 5.217, 14.318], [10.293, 9.982, 19.494], [6.944, 0.85, 14.48], [5.275, 7.328, 15.066], [5.235, 2.441, 14.19], [1.754, 0.68, 14.772], [8.566, 4.439, 15.168]]}, "run_times": ["melt and quench of 2 cells with the learned potential PET-MAD, 64 runs (160 atoms): 2,418 to 5,605 s each on 4 vCPUs (AMD EPYC, Intel Xeon).", "r²SCAN relaxation, 128 runs (160 atoms): 101 to 1,026 s each on 16 vCPUs (AMD EPYC, Intel Xeon).", "HSE06 single point, 4 runs (160 atoms): 413 to 654 s each on 16 vCPUs (AMD EPYC)."]}